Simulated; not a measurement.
{"formula": "Pd5In", "space_group": "P-62m", "property": "electric field gradients and quadrupole couplings", "method": {"name": "r²SCAN", "program": "our DFT code", "known_error": "In our tests on 74 crystals, 83 quadrupole couplings of various elements lay typically 10% from the measured ones, and within 25% four times in five, though small ones can be far off."}, "notes": ["The gradients are for atoms at rest. Vzz is the tensor's principal value of largest size. A coupling is the size of eQVzz/h, for the isotope's tabulated quadrupole moment Q (Stone, IAEA, INDC(NDS)-0833, 2021). A site's number counts its element's sites in the structure's order.", "Spin–orbit coupling is left out, which can move the gradients at and beside In. In our tests it moved some heavy elements' by next to nothing, and Bi's in Bi₂Se₃ by over half."], "caution": "Some of these results are doubtful; see the notes after them.", "values": {"sites": {"Pd1": {"Vzz_1e21_V_per_m2": -2.21, "asymmetry": 0.0, "isotope": "105Pd", "quadrupole_coupling_size_MHz": 35.2, "highest_NQR_line_MHz": 10.6}, "Pd2": {"Vzz_1e21_V_per_m2": -0.57, "asymmetry": 0.45, "isotope": "105Pd", "quadrupole_coupling_size_MHz": 9.16, "highest_NQR_line_MHz": 2.65}, "In": {"Vzz_1e21_V_per_m2": 1.74, "asymmetry": 0.0, "Vzz_axis": "along c", "isotope": "115In", "quadrupole_coupling_size_MHz": 32.4, "highest_NQR_line_MHz": 5.41}}}, "structure": {"cell": {"a": 4.842, "c": 4.616}, "sites": [["Pd", "2c", "1/3", "2/3", 0], ["Pd", "3g", 0.3377, 0, 0.5], ["In", "1a", 0, 0, 0]], "relaxed_in": "r²SCAN", "starting_structure": "a calculated one, made by putting other elements into a structure from the Materials Project or the Crystallography Open Database and relaxing it with the learned potential PET-OMat"}, "ground_state": {"method": "r²SCAN", "program": "our DFT code", "energy_above_hull_meV_per_atom": 12, "magnetic_order": "none"}, "notes_on_the_results": {"notes": ["By Löwdin's projections, In's p orbital along the axis of Vzz holds 0.68 electrons, and the two across it 0.69 each on average. These counts move charge from anions to cations, so they compare only between sites with like neighbours, and to about 0.03 electron. In our tests an imbalance of under 0.2 electron followed the gradient poorly.", "The gradient at Pd1 and Pd2 is what is left of large parts that cancel. In our repeats of gradients over 0.3 × 10²¹ V/m² that passed our other checks, our DFT code's and VASP's sizes differed by over a quarter at 3 of 36 sites of Pd and 12 of 55 of Pt.", "At Pd1 and Pd2, a coarser mesh of k-points may change the gradient by up to a quarter, or by 0.04 × 10²¹ V/m² where it is small.", "The remaining notes are on the crystal's structure and ground state.", "Another structure of this formula, one from Alexandria in space group Cmmm, lies 9 meV per atom below the crystal."]}, "run_times": {"this_property": ["Our DFT code, r²SCAN single point with electric field gradients, 2 runs (6 atoms): 19 s (2,366 k-points) and 50 s (5,202 k-points) on 4 vCPUs (AMD EPYC).", "Our DFT code, r²SCAN single point (6 atoms, 1,100 k-points): 23 s on 4 vCPUs (AMD EPYC).", "Together these used 6.1 vCPU-minutes."]}}